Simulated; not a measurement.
{"formula": "IrAuSb4", "space_group": "P2_1/c", "property": "relaxed structure and formation energy", "method": {"name": "r²SCAN", "program": "dft", "known_error": "On compounds other than oxides and halides in our tests, it missed measured formation enthalpies by 0.06 eV per atom and volumes by 1.6% on average. Its competing phases and elements may have used any of our builds. Put on one zero, their energies agreed within 0.13 meV per atom in nine of ten, but about one magnetic run in fifty ended in another state."}, "notes": ["A learned potential took the relaxation's first steps, and DFT finished it. No distortion of lower symmetry was looked for, except any that an order of spins or orbitals brings, so the crystal may be unstable against one.", "The values with spin–orbit coupling rest on a further run, with no atom moved. All the others leave it out.", "The hull is built from a list of measured and predicted phases of these elements, in the same method. Most of those were relaxed by a learned potential and then loosely by DFT, which in a few left the potential's cell as it was.", "In our tests the cohesive energies of 22 transition metals missed by 0.4 eV per atom on average, and a compound carries its elements' errors in proportion.", "The states at the Fermi level are averaged over about 0.1 eV.", "A label such as Sb1 counts that element's sites, in the structure's order.", "The formation energy is relative to fcc Ir, fcc Au and rhombohedral Sb.", "Our list of phases has no other structure of this formula, so none was compared."], "structure": {"cell": {"a": 6.564, "b": 6.55, "c": 6.555, "beta": 90.52}, "sites": [["Ir", "2a", 0, 0, 0], ["Au", "2d", 0.5, 0, 0.5], ["Sb", "4e", 0.1111, 0.1297, 0.6318], ["Sb", "4e", 0.3645, 0.6195, 0.6156]], "relaxed_in": "r²SCAN", "before_relaxation": {"source": "a calculated one from the Alexandria database", "space_group": "P2_1/c", "cell": {"a": 6.614, "b": 6.596, "c": 6.602, "beta": 90.53}, "sites": [["Ir", "2a", 0, 0, 0], ["Au", "2d", 0.5, 0, 0.5], ["Sb", "4e", 0.111, 0.1302, 0.6327], ["Sb", "4e", 0.3636, 0.6204, 0.6154]]}}, "values": {"formation_energy_eV_per_atom": -0.256, "energy_above_hull_meV_per_atom": 27, "cohesive_energy_eV_per_atom": 3.71, "band_gap_eV": 0.0, "states_at_fermi_level_per_eV_per_atom": 0.16, "unenhanced_sommerfeld_coefficient_mJ_per_K2_per_mol_of_atoms": 0.37, "density_g_per_cm3": 10.33, "volume_Å3_per_atom": 23.49, "magnetic_order": "none", "formation_energy_with_spin_orbit_eV_per_atom": -0.262, "band_gap_with_spin_orbit_eV": 0.0, "states_at_fermi_level_with_spin_orbit_per_eV_per_atom": 0.15, "dimensions_of_bonding": 3, "is_polar": false, "nearest_neighbours_Å": {"Ir–Sb": 2.62, "Au–Sb": 2.75}, "neighbours": {"Ir": "6 Sb (2 at 2.62 and 4 at 2.67 Å) [octahedron, angles 84 to 96°]", "Au": "6 Sb (2 at 2.75, 2 at 2.78 and 2 at 2.83 Å) [octahedron, angles 84 to 96°]", "Sb1": "2 Ir at 2.67 Å, 1 Sb at 2.82 Å and 1 Au at 2.83 Å", "Sb2": "1 Ir at 2.62 Å, 2 Au at 2.75 and 2.78 Å and 1 Sb at 2.82 Å"}, "lowest_mixture_of_other_formulas": [{"formula": "IrSb3", "space_group": "Im-3", "share_of_atoms": 0.667, "formation_energy_eV_per_atom": -0.403, "structure_is_from": "the Materials Project"}, {"formula": "AuSb2", "space_group": "Pa-3", "share_of_atoms": 0.25, "formation_energy_eV_per_atom": -0.059, "structure_is_from": "the Materials Project"}, {"formula": "Au", "share_of_atoms": 0.083}], "energy_above_that_mixture_meV_per_atom": 27}, "notes_on_the_results": {"notes": ["The relaxed crystal is itself among the listed phases, one from Alexandria.", "No lower state came from starting with parallel spins.", "It has no gap, as the valence and conduction bands overlap, by at least 0.54 eV.", "With spin–orbit coupling it has no gap, as the valence and conduction bands overlap by at least 0.46 eV. Without it there is none, as they overlap by at least 0.54 eV. The two overlaps come from different k-points, so a change in them needn't all be the coupling's."]}, "run_times": {"relaxation_and_ground_state": ["The learned potential PET-MAD, first guess at the structure, which DFT may not use (12 atoms): 13 s on 4 vCPUs (AMD EPYC).", "r²SCAN single point, 2 runs (12 atoms): 17 s (36 k-points, spin-polarised) and 18 s (126 k-points, light settings) on 4 vCPUs (AMD EPYC).", "r²SCAN single point, 3 runs (12 atoms): from 11 s (126 k-points, spin-polarised, light settings) to 14 s (320 k-points) on 16 vCPUs (AMD EPYC), summing to 37 s.", "r²SCAN relaxation (12 atoms, 128 k-points, 5 steps): 15 s on 16 vCPUs (AMD EPYC).", "r²SCAN single point with band energies, 3 runs (12 atoms, 150 k-points): from 14 s (bands at 64 k-points) to 18 s (bands at 236 k-points) on 16 vCPUs (AMD EPYC), summing to 47 s.", "r²SCAN single point with density of states (12 atoms, 90 k-points, 720-point k-mesh for the density of states): 15 s on 16 vCPUs (AMD EPYC).", "r²SCAN+SOC single point with density of states (12 atoms, 90 k-points, 720-point k-mesh for the density of states): 78 s on 16 vCPUs (AMD EPYC).", "r²SCAN+SOC single point with band energies (12 atoms, 90 k-points, bands at 15 k-points): 25 s on 16 vCPUs (AMD EPYC).", "Together these used 61 vCPU-minutes."]}}